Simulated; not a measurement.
{"formula": "HgS", "space_group": "Pm-3n", "property": "relaxed structure and formation energy", "method": {"name": "r²SCAN+rVV10", "program": "dft"}, "notes": ["A learned potential took the relaxation's first steps, and DFT finished it. No distortion of lower symmetry was looked for, except any that an order of spins or orbitals brings, so the crystal may be unstable against one.", "The values with spin–orbit coupling rest on a further run, with no atom moved. All the others leave it out.", "The hull is built from a list of measured and predicted phases of these elements, in the same method. Most of those were relaxed by a learned potential and then loosely by DFT, which in a few left the potential's cell as it was."], "caution": "Some of these results are doubtful; see the notes after them.", "values": {"formation_energy_eV_per_atom": -0.073, "energy_above_hull_meV_per_atom": 168, "cohesive_energy_eV_per_atom": 1.98, "band_gap_eV": 0.08, "gap_is_direct": true, "least_direct_gap_eV": 0.08, "density_g_per_cm3": 6.06, "volume_Å3_per_atom": 31.89, "magnetic_order": "none", "formation_energy_with_spin_orbit_eV_per_atom": -0.082, "band_gap_with_spin_orbit_eV": 0.07, "least_direct_gap_with_spin_orbit_eV": 0.07, "dimensions_of_bonding": 3, "is_polar": false, "nearest_neighbours_Å": {"Hg–S": 2.57}, "neighbours": {"Hg": "4 S at 2.57 Å [HgS₄ tetrahedron, angles 90 to 120°]", "S": "4 Hg at 2.57 Å"}, "shortest_distances_of_other_pairs_Å": {"Hg–Hg": 3.63}, "lowest_mixture_of_other_formulas": [{"formula": "Hg3S2", "space_group": "Fdd2", "share_of_atoms": 0.833, "formation_energy_eV_per_atom": -0.1, "structure_is_from": "Alexandria"}, {"formula": "S", "share_of_atoms": 0.167}], "energy_above_that_mixture_meV_per_atom": 10}, "measured": ["Measured on HgS (phase not stated): band gap 2.0 eV (pigment vermilion).", "Measured on HgS (α (cinnabar, hexagonal), P3121): band gap 2.0 eV.", "Measured on HgS (P3121): band gap 2.0 eV (red form).", "Measured on HgS (α (trigonal)): band gap 2.0 eV.", "Measured on HgS (P3121): band gap 2.1 eV (red form).", "Measured on HgS (phase not stated): cohesive energy 398.3 kJ/mol (298 K).", "Measured on HgS (phase not stated): cohesive energy 95 kcal/mol, or 2.06 eV per atom.", "Measured on HgS (phase not stated): cohesive energy 398.3 kJ/mol, or 2.064 eV per atom (298 K).", "Measured on HgS (phase not stated): density 8.1 g/cm³ (given as specific gravity).", "Measured on HgS (α (red), P3121): density 8.17 g/cm³.", "Measured on HgS (cinnabar, P3121): density 8.05 g/cm³ (single crystal).", "Measured on HgS (phase not stated): formation enthalpy -58.2 kJ/mol (298 K).", "Measured on HgS (red, P3121): formation enthalpy -58.6 kJ/mol (298 K).", "Measured on HgS (phase not stated): formation enthalpy -13.9 kcal/mol (298 K).", "Measured on HgS (F-43m): volume 25.05 Å³/atom (diffraction)."], "structure": {"cell": {"a": 7.26}, "sites": [["Hg", "6c", 0.25, 0, 0.5], ["S", "6d", 0.25, 0.5, 0]], "relaxed_in": "r²SCAN+rVV10", "before_relaxation": {"source": "a calculated one from the Alexandria database", "space_group": "Pm-3n", "cell": {"a": 7.37}, "sites": [["Hg", "6c", 0.25, 0, 0.5], ["S", "6d", 0.25, 0.5, 0]]}}, "notes_on_the_results": {"notes": ["With a gap as narrow as this crystal's, r²SCAN+rVV10 can put the wrong valley lowest, as it does in Ge.", "Through its 4 S, Hg shares edges with 2 Hg, and corners with 8 Hg (Hg–S–Hg 120°).", "The formation energy is relative to solid Hg and orthorhombic S₈.", "The crystal lies 168 meV per atom above another structure of this formula, a measured one (COD 9012082) in space group P3_221. That structure has a formation energy of −0.242 eV per atom and 23.9 Å³ per atom, and is listed with 6 atoms in its primitive cell. On its own mesh of k-points, that structure's gap is 1.7 eV in r²SCAN+rVV10.", "No lower state came from starting with parallel spins.", "The band gap is direct, at Γ.", "Spin–orbit coupling changes the gap by at most a third, and on average narrows the direct gaps by under a third of the least one, so the bands are taken not to be inverted by it.", "In r²SCAN+rVV10, a gap as narrow as this crystal's is often half the real one, or less."], "on_the_method": {"known_error": "On compounds with a large volume per atom in our tests, it missed measured formation enthalpies by 0.06 eV per atom and volumes by 1.7% on average. Its competing phases and elements may have used any of our builds. Put on one zero, their energies agreed within 0.13 meV per atom in nine of ten, but about one magnetic run in fifty ended in another state."}}, "run_times": {"relaxation_and_ground_state": ["The learned potential PET-MAD, first guess at the structure, which DFT may not use (12 atoms): 8 s on 4 vCPUs (AMD EPYC).", "r²SCAN+rVV10 single point, 6 runs (12 atoms): from 8 s (5×5×5 k-mesh) to 14 s (256 k-points) on 4 vCPUs (AMD EPYC), summing to 68 s.", "r²SCAN+rVV10 relaxation (12 atoms, 5×5×5 k-mesh, 4 steps): 6 s on 16 vCPUs (AMD EPYC).", "r²SCAN+rVV10 single point with band energies, 2 runs (12 atoms, 128 k-points, bands at 51 k-points): 8 to 11 s each on 16 vCPUs (AMD EPYC).", "r²SCAN+rVV10 single point with band energies, 2 runs (12 atoms, 128 k-points, bands at 3 k-points): 13 s each on 4 vCPUs (AMD EPYC).", "r²SCAN+rVV10+SOC single point with band energies, 3 runs (12 atoms, 5×5×5 k-mesh): from 11 s (bands at 7 k-points) to 12 s (with a search for the band edges over many further k-points) on 16 vCPUs (AMD EPYC), summing to 34 s.", "Together these used 23 vCPU-minutes."]}}